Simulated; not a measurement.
{"formula": "Rb2PbBe2F8", "space_group": "R-3m", "property": "effective masses", "method": {"name": "r²SCAN without spin–orbit coupling or phonons, as the bare bands' conductivity masses, averaged over each edge's carriers at 300 K", "program": "The DFT code and BoltzTraP2 26.3.1"}, "notes": ["A carrier's mass is the harmonic mean over directions.", "The distance to the next band is the least at one k-point, among the states within 0.1 eV of the edge.", "Spin–orbit coupling on its heavy atoms can change the masses markedly.", "Coordinates of k are in the reciprocal axes of the conventional cell.", "The remaining notes are on the crystal's structure and ground state.", "Without spin–orbit coupling, the gap in r²SCAN of a halide of Tl or Pb is typically about 10% too narrow.", "With spin–orbit coupling a gap in r²SCAN is usually too narrow, so it needn't be nearer the real one than the gap without."], "caution": "Some of these results are doubtful; see the notes after them.", "values": {"electron_mass_mₑ": 1.6, "electron_masses_by_direction_mₑ": {"in the ab plane": 1.3, "along c": 2.8}, "electron_density_of_states_mass_mₑ": 3.3, "effective_density_of_conduction_states_at_300_K_per_cm3": 1.5e+20, "conduction_bottom_at": "zone-boundary point k = (0.5, 0, 0.5)", "distance_to_the_next_conduction_band_eV": 0.79, "hole_mass_mₑ": 5.9, "hole_masses_by_direction_mₑ": {"in the ab plane": 4.2, "along c": 29}, "hole_density_of_states_mass_mₑ": 14, "effective_density_of_valence_states_at_300_K_per_cm3": 1.3e+21, "valence_top_at": "near k = (0.35, 0.35, 0)", "distance_to_the_next_valence_band_eV": 0.64}, "structure": {"cell": {"a": 5.496, "c": 21.408}, "sites": [["Rb", "6c", 0, 0, 0.202], ["Pb", "3a", 0, 0, 0], ["Be", "6c", 0, 0, 0.3983], ["F", "6c", 0, 0, 0.327], ["F", "18h", 0.1544, 0.8456, 0.5771]], "relaxed_in": "r²SCAN", "starting_structure": "a calculated one, made by putting other elements into a structure from the Materials Project or the Crystallography Open Database and relaxing it with the learned potential PET-OMat"}, "ground_state": {"method": "r²SCAN", "program": "dft", "energy_above_hull_meV_per_atom": 0, "magnetic_order": "none"}, "notes_on_the_results": {"on_the_method": {"known_error": "We have no test on bands as narrow as its holes', whose masses depend strongly on the functional, and whose real carriers often hop as small polarons."}}, "run_times": {"this_property": ["r²SCAN single point with band energies, 2 runs (13 atoms, 108 k-points): 6 s (bands at 1 k-point) and 15 s (bands at 40 k-points) on 4 vCPUs (Intel Xeon).", "r²SCAN single point with band energies, 4 runs (13 atoms, 108 k-points): from 6 s (bands at 148 k-points) to 12 s (bands at 320 k-points) on 16 vCPUs (Intel Xeon), summing to 35 s.", "BoltzTraP2, band interpolation and Boltzmann transport (13 atoms, 2 bands, 350 irreducible k-points): 6 s on 4 vCPUs (Intel Xeon).", "Together these used 11 vCPU-minutes."]}}